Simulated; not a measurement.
{"formula": "La6Ge2Te3Se", "space_group": "C2/m", "property": "plasma frequency and Fermi velocity", "method": {"name": "r²SCAN+rVV10", "program": "The DFT code and BoltzTraP2 26.3.1", "known_error": "In our tests on 28 metals, its plasma frequencies missed the measured ones by 13% in the median and were mostly too high, most of all in the magnets Fe and FeSn, at 1.7 and 2.6 times the measured."}, "notes": ["BoltzTraP2 interpolated the bands from 1171 irreducible k-points. The sums over the Fermi surface are at 300 K, without spin–orbit coupling. The plasma frequency is Drude's, unscreened. All electrons are taken to have one mean free path λ, which isn't calculated. Correlations that make electrons heavier are left out."], "values": {"plasma_frequency_eV": 3.08, "rms_fermi_velocity_1e5_m_per_s": 5.58, "resistivity_times_mean_free_path_1e-16_ohm_m2": 29.9, "lowest_plasma_frequency_eV": 2.84, "highest_plasma_frequency_eV": 3.21, "resistivity_times_mean_free_path_along_best_axis_1e-16_ohm_m2": 27.6, "resistivity_times_mean_free_path_along_worst_axis_1e-16_ohm_m2": 33.8}, "structure": {"cell": {"a": 19.65, "b": 4.459, "c": 9.03, "beta": 104.49}, "sites": [["La", "4i", 0.1642, 0, 0.6008], ["La", "4i", 0.1724, 0, 0.069], ["La", "4i", 0.4923, 0, 0.2571], ["Ge", "4i", 0.3348, 0, 0.1702], ["Te", "2a", 0, 0, 0], ["Te", "4i", 0.3353, 0, 0.6664], ["Se", "2c", 0, 0, 0.5]], "relaxed_in": "r²SCAN+rVV10", "starting_structure": "a calculated one from the Alexandria database"}, "ground_state": {"method": "r²SCAN+rVV10", "program": "dft", "energy_above_hull_meV_per_atom": 9, "magnetic_order": "none"}, "notes_on_the_results": {"notes": ["The plasma frequency is 3.21 eV along b, 3.17 at 18° from [101] and 2.84 at 23° from [10−1], with a root mean square of 3.08. On their own k-mesh, these sums have 0.37 states per eV and atom at the Fermi level.", "The resistivity times λ is 27.6 × 10⁻¹⁶ Ω m² along b, 29.0 at 25° from [101] and 33.8 at 16° from [10−1], with a harmonic mean of 29.9."]}, "run_times": {"this_property": ["r²SCAN+rVV10 single point with band energies, 7 runs (12 atoms, 135 k-points): from 19 s (bands at 64 k-points) to 79 s (bands at 1,171 k-points) on 16 vCPUs (AMD EPYC), summing to 4.6 min.", "BoltzTraP2, band interpolation and Boltzmann transport, 4 runs (12 atoms, 4 bands): from 3 s (64 irreducible k-points) to 8 s (1,171 irreducible k-points) on 4 vCPUs (AMD EPYC), summing to 18 s.", "Together these used 75 vCPU-minutes."]}}